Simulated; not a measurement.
{"formula": "SrCaNi", "space_group": "P2_1/m", "property": "orbital make-up of the electronic states", "method": {"name": "r²SCAN+rVV10, with Löwdin's projections of the states", "program": "our DFT code", "known_error": "In our tests on 61 crystals, our DFT code and VASP agreed within 0.05 eV on a centre and 1 point on a share nine times in ten, but another choice of orbitals often changes a share by 10 to 60% of itself, and typically moves a centre by 0.1 eV, or by 0.3 for an early metal's d and 0.7 for a metal's p."}, "notes": ["Our DFT code projects the states on free atoms' orbitals, made orthogonal by Löwdin's method, and our own script averages over energy, so counts and shares are approximate.", "A shell's centre is the mean energy of the middle 80% of its filled states, over all its element's atoms, and its marks are the means around their 10% and 90% points. Its count includes its share of the bonds, so a formally empty shell has one too.", "Energies are from the Fermi level, and states are counted down to −12 eV. A shell may have gaps between its marks, so its centre is a mean and needn't be a level. Weight in a distant band can pull a mark far out, and the centre too.", "Densities of states are of both spins, and are converged to about 5%, except beside narrow peaks and in dips. Those at the Fermi level are averaged over about 0.1 eV, so beside a steep edge they take in its tail.", "The rest of the states lies in shells that aren't named, such as most elements' outer s, or in no orbital, as between the atoms. Most metals' empty p shells aren't projected on, so their neighbours' counts and shares take in part of that weight.", "The empty d shells of Sr and Ca are projected on for the shares, and not for the counts.", "The d shells of Sr and Ca are wide enough to take in part of the neighbours' states, so their weight at the Fermi level can be too high."], "caution": "The crystal's structure or ground state is in some doubt; see the notes after the results.", "structure": {"cell": {"a": 6.64, "b": 4.048, "c": 7.997, "beta": 111.64}, "sites": [["Sr", "2e", 0.2502, 0.25, 0.1986], ["Ca", "2e", 0.2225, 0.25, 0.6983], ["Ni", "2e", 0.5841, 0.25, 0.0198]], "relaxed_in": "r²SCAN+rVV10", "starting_structure": "a calculated one from the Alexandria database"}, "values": {"filled_shells": {"Ni 3d": {"electrons_per_atom": 9.1, "centre_eV": -1.74, "lower_mark_eV": -2.7, "upper_mark_eV": -0.7}}, "states_at_the_fermi_level_per_eV_per_atom": 0.78, "mean_states_per_eV_per_atom_in_ranges_from_the_fermi_level": {"−1.5 to 0 eV": 1.22, "−0.3 to 0 eV": 0.67, "0 to 0.3 eV": 0.79, "0 to 1.5 eV": 1.03}, "shares_at_the_fermi_level_percent": {"Sr 4d": 30, "Ni 3d": 25, "Ca 3d": 19, "the rest": 26}, "states_at_the_fermi_level_per_eV_per_atom_of_its_element": {"Sr 4d": 0.72, "Ca 3d": 0.46, "Ni 3d": 0.58}}, "ground_state": {"method": "r²SCAN+rVV10", "program": "our DFT code", "energy_above_hull_meV_per_atom": 81, "magnetic_order": "antiferromagnetic", "kind_of_order_is_decided_in_this_method": false}, "notes_on_the_results": {"notes": ["Within 1.5 eV of the Fermi level the density of states, per eV and atom and averaged over about 0.1 eV, is highest (1.89) at the lower end of that range. Within 1.5 eV of the Fermi level it is lowest (0.61) at −0.20 eV.", "The remaining notes are on the crystal's structure and ground state.", "Another structure of this formula, one from Alexandria in space group P2_1/m too but with its atoms arranged differently, lies 36 meV per atom below the crystal.", "The magnetic order is undecided, since the lowest states are too close to rank with confidence. DFT often gives a metal weak moments that the real one lacks, so this one's may not be real."]}, "run_times": {"this_property": ["Our DFT code, r²SCAN+rVV10 single point with density of states, 2 runs (12 atoms, 135 k-points, 864-point k-mesh for the density of states, spin-polarised): 4.7 to 6.0 min each on 16 vCPUs (Intel Xeon).", "Of these, the runs added for the analysis of the shells (methods run: r²SCAN+rVV10) used 96 vCPU-minutes.", "Of these, the runs added for the analysis of the Fermi level (methods run: r²SCAN+rVV10) used 75 vCPU-minutes.", "A calculation may also rest on runs that weren't added for it."]}}